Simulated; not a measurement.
{"formula": "K2InPuCl6", "space_group": "P2_1/c", "property": "magnetic ground state among collinear orders", "method": {"name": "r²SCAN+U (U = 1 eV on Pu)", "program": "dft", "known_error": "Our tests don't give its error for the magnetic order of a compound of Np or Pu, and it can choose the wrong order, or give one to a crystal that really has none."}, "notes": ["The moments are spins alone, and a site's is that within a sphere whose radius is about 0.4 of its atom's shortest bond.", "The values with spin–orbit coupling rest on a further run, with no atom moved and the spins started along c. All the others leave it out. A small change in an actinide's spin doesn't show that the coupling matters little.", "The moments on plutonium are the spins alone, without the orbital moment, which opposes the spin and is usually as large or larger. The real moments on plutonium, and their order, may be quite different, or they may vanish. With five 5f electrons plutonium's real moment is about 1 μB at most, and with six it is zero, so a larger spin here doesn't mean a larger real moment.", "With spin–orbit coupling a gap in r²SCAN+U is usually too narrow, so it needn't be nearer the real one than the gap without."], "caution": "Some of these results are doubtful; see the notes after them.", "structure": {"cell": {"a": 7.485, "b": 8.111, "c": 12.585, "beta": 122.27}, "sites": [["K", "4e", 0.2036, 0.0801, 0.7369], ["In", "2a", 0, 0, 0], ["Pu", "2d", 0.5, 0, 0.5], ["Cl", "4e", 0.1496, 0.1721, 0.4469], ["Cl", "4e", 0.2491, 0.7215, 0.4134], ["Cl", "4e", 0.4129, 0.0727, 0.2656]], "relaxed_in": "r²SCAN+U (U = 1 eV on Pu)", "starting_structure": "a calculated one from the Alexandria database"}, "values": {"magnetic_order": "ferromagnetic", "kind_of_order_is_decided_in_this_method": false, "net_moment_μB_per_formula_unit": 5.0, "magnetisation_T": 0.18, "site_moments_μB": {"Pu": 4.72}, "with_spin_orbit": {"sizes_of_spin_moments_μB": {"Pu": 4.55}, "net_spin_moment_μB_per_formula_unit": 4.85}, "without_it_on_the_same_k_points": {"sizes_of_spin_moments_μB": {"Pu": 4.72}, "net_spin_moment_μB_per_formula_unit": 5.0}}, "ground_state": {"method": "r²SCAN+U", "program": "dft", "energy_above_hull_meV_per_atom": 44}, "notes_on_the_results": {"notes": ["The magnetic order is undecided, since the lowest states are too close to rank with confidence. One of them has opposed spins and no net moment, and the values are for another. The spins lie 7.5 Å or more apart and hardly couple, so they would be paramagnetic at all but the lowest temperatures.", "This is the lowest state found from six collinear starts. With the full k-points, and relaxed only where that promised a gain, the best other state, in which the share of Pu–Pu pairs that are opposed is 1/3 at 7.49 Å, lies within 0.1 meV per Pu of it. The gap depends on the order: in r²SCAN+U and on the same k-points, another state, with opposed spins and no net moment, has a gap that is 0.06 eV wider.", "The electrons with a U may settle in several states, and this is the lowest that a search found in this cell."]}}